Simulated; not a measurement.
{"formula": "FeNiRuGe", "space_group": "F-43m", "property": "Mössbauer parameters", "of": {"nucleus": "99Ru"}, "method": {"name": "r²SCAN", "program": "dft", "known_error": "In our tests its isomer shifts missed 11 measured ones by 0.06 mm/s on average, of a range of 1.9."}, "notes": ["The parameters are for atoms at rest. Velocities are for the γ ray of 89.4 keV.", "The hyperfine field rests on the calculated magnetic order, leaves out its orbital and dipolar parts, which can be as large, and isn't given as a value. In our tests on two oxides, with parallel spins, it was 0.9 and 2.9 times the measured one.", "The isomer shift is against Ru metal, from the density at the nucleus by a straight line that is fitted to the measured shifts of 11 sites. Four of those are complex ions, which we calculated in salts of our own choice.", "The remaining notes are on the crystal's structure and ground state.", "r²SCAN puts the magnetic metals Cr, Fe and Co too low in energy beside many of their compounds, so one that has been made can seem unstable, most of all where that element is among its competing phases.", "r²SCAN can give a metal moments that are too large, or that the real one lacks, and can choose the wrong order."], "values": {"sites": {"Ru": {"isomer_shift_mm_per_s": -0.34, "quadrupole_coupling_mm_per_s": 0, "contact_hyperfine_field_T": null}}}, "structure": {"cell": {"a": 5.861}, "sites": [["Fe", "4a", 0, 0, 0], ["Ni", "4c", 0.25, 0.25, 0.25], ["Ru", "4d", 0.75, 0.75, 0.75], ["Ge", "4b", 0.5, 0.5, 0.5]], "relaxed_in": "r²SCAN", "starting_structure": "a calculated one from the Open Quantum Materials Database"}, "ground_state": {"method": "r²SCAN", "program": "dft", "energy_above_hull_meV_per_atom": 102, "magnetic_order": "ferromagnetic"}, "notes_on_the_results": {"notes": ["At Ru the calculation gives a contact hyperfine field of −35.3 T, counted as positive along the crystal's net spin moment.", "By Löwdin's projections, Ru's d orbitals hold 7.63 electrons. These counts move charge from anions to cations, so they compare only between sites with like neighbours, and to about 0.03 electron."]}, "run_times": {"this_property": ["r²SCAN single point with electric field gradients (4 atoms, 27×27×27 k-mesh, spin-polarised): 2.8 min on 16 vCPUs (Intel Xeon).", "r²SCAN single point with electric field gradients (4 atoms, 20×20×20 k-mesh, spin-polarised): 2.6 min on 4 vCPUs (Intel Xeon).", "r²SCAN single point (4 atoms, 16×16×16 k-mesh, spin-polarised): 46 s on 4 vCPUs (Intel Xeon).", "Together these used 59 vCPU-minutes."]}}